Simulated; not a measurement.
{"formula": "NaTcCl4", "space_group": "P-1", "property": "effective masses", "method": {"name": "r²SCAN+rVV10 without spin–orbit coupling or phonons, as the bare bands' conductivity masses, averaged over each edge's carriers at 300 K", "program": "The DFT code and BoltzTraP2 26.3.1"}, "notes": ["A carrier's mass is the harmonic mean over directions.", "The distance to the next band is the least at one k-point, among the states within 0.1 eV of the edge.", "The moments are held in their order, which a real crystal may have lost at 300 K. Another order, even of nearly the same energy, can halve or double a heavy mass.", "Coordinates of k are in the reciprocal axes of the conventional cell.", "The remaining notes are on the crystal's structure and ground state.", "Without a U, the gap in r²SCAN+rVV10 of a compound with moments on an open d shell can be several times too narrow.", "r²SCAN+rVV10 can choose the wrong magnetic order, or give one to a crystal that really has none."], "caution": "Some of these results are doubtful; see the notes after them.", "structure": {"cell": {"a": 7.585, "b": 7.054, "c": 7.891, "alpha": 77.41, "beta": 49.21, "gamma": 62.13}, "sites": [["Na", "2i", 0.0358, 0.2334, 0.494], ["Tc", "2i", 0.4962, 0.6544, 0.5035], ["Cl", "2i", 0.0577, 0.8855, 0.7656], ["Cl", "2i", 0.068, 0.4174, 0.7547], ["Cl", "2i", 0.4616, 0.8194, 0.2303], ["Cl", "2i", 0.4733, 0.3509, 0.2209]], "relaxed_in": "r²SCAN+rVV10", "starting_structure": "a calculated one from the Alexandria database"}, "values": {"electron_mass_mₑ": 9.4, "electron_masses_by_direction_mₑ": {"at 9° from the normal to the bc plane": 5.8, "at 16° from c": 8.8, "at 8° from b": 32}, "electron_mass_within_layers_mₑ": 11, "electron_density_of_states_mass_mₑ": 9.2, "effective_density_of_conduction_states_at_300_K_per_cm3": 7e+20, "conduction_bottom_at": "zone-boundary point k = (0.5, 0, 0.5)", "distance_to_the_next_conduction_band_of_its_spin_eV": 0.83, "hole_mass_mₑ": 4.6, "hole_masses_by_direction_mₑ": {"at 22° from the normal to the bc plane": 2.6, "at 25° from the normal to the ab plane": 4.7, "at 17° from b": 19}, "hole_mass_within_layers_mₑ": 4.6, "hole_density_of_states_mass_mₑ": 8.5, "effective_density_of_valence_states_at_300_K_per_cm3": 6.2e+20, "valence_top_at": "near k = (0.4, 0.01, −0.08)", "distance_to_the_next_valence_band_of_its_spin_eV": 0.33}, "ground_state": {"method": "r²SCAN+rVV10", "program": "dft", "energy_above_hull_meV_per_atom": 45, "magnetic_order": "antiferromagnetic"}, "notes_on_the_results": {"notes": ["HSE06 puts the valence top at zone-boundary point k = (0.5, 0.5, 0), so the holes' masses may differ from these.", "The gap of these bands, 1.66 eV, is well under HSE06's, 2.94, so their edges may be other states than the real ones, or have other shapes.", "The remaining notes are on the crystal's structure and ground state.", "The crystal's relaxation moved far from the starting structure."], "on_the_method": {"known_error": "We have no test on magnets or on bands as narrow as its electrons' and holes', whose masses depend strongly on the functional, and whose real carriers often hop as small polarons."}}, "run_times": {"this_property": ["r²SCAN+rVV10 single point with band energies, 6 runs (12 atoms, 150 k-points, spin-polarised): from 54 s (bands at 86 k-points) to 1.7 min (bands at 320 k-points) on 16 vCPUs (Intel Xeon), summing to 6.7 min.", "BoltzTraP2, band interpolation and Boltzmann transport (12 atoms, 6 bands, 454 irreducible k-points): 8 s on 4 vCPUs (Intel Xeon).", "Together these used 1.8 vCPU-hours."]}}